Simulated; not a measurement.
{"formula": "FrLaMnTe3", "space_group": "Cmcm", "property": "electric field gradients and quadrupole couplings", "method": {"name": "r²SCAN+rVV10", "program": "dft", "known_error": "In our tests on 74 crystals, none a known magnet or with a U, 83 quadrupole couplings lay typically 10% from the measured ones, but small ones can be far off, and in four salts with nearly degenerate d orbitals Fe's Mössbauer splittings were mostly 1.6 to 3 times too large."}, "notes": ["The gradients are for atoms at rest. Vzz is the tensor's principal value of largest size. A coupling is the size of eQVzz/h, for the isotope's tabulated quadrupole moment Q (Stone, IAEA, INDC(NDS)-0833, 2021). A site's number counts its element's sites in the structure's order.", "Spin–orbit coupling is left out, which can move the gradients at and beside Te. In our tests it moved some heavy elements' by next to nothing, and Bi's in Bi₂Se₃ by over half.", "We haven't compared a gradient at Fr with measurement, so the known error doesn't cover it.", "The gradients are those of the magnetic state, whose order, uneven filling of the orbitals or slight distortion can give a site a gradient or an asymmetry that the structure's symmetry forbids. Where it makes a site's atoms differ, the largest is given. An NQR line leaves out the hyperfine field of that order, which would split it.", "The remaining notes are on the crystal's structure and ground state.", "Nearly all the compounds of Fr from which the hull is built are copies of like elements' compounds, so a missing competing phase is likelier than usual.", "Without a U, the gap in r²SCAN+rVV10 of a compound with moments on an open d shell can be several times too narrow.", "With spin–orbit coupling a gap in r²SCAN+rVV10 is usually too narrow, so it needn't be nearer the real one than the gap without.", "r²SCAN+rVV10 can choose the wrong magnetic order, or give one to a crystal that really has none."], "caution": "The crystal's structure or ground state is in some doubt; see the notes after the results.", "values": {"sites": {"Fr": {"Vzz_1e21_V_per_m2": 6.72, "asymmetry": 0.52}, "La": {"Vzz_1e21_V_per_m2": 4.09, "asymmetry": 0.1, "isotope": "139La", "quadrupole_coupling_size_MHz": 20.4, "highest_NQR_line_MHz": 4.36}, "Mn": {"Vzz_1e21_V_per_m2": -2.88, "asymmetry": 0.14, "Vzz_axis": "along c", "isotope": "55Mn", "quadrupole_coupling_size_MHz": 23.0, "highest_NQR_line_MHz": 6.88}, "Te1": {"Vzz_1e21_V_per_m2": 11.7, "asymmetry": 0.61}, "Te2": {"Vzz_1e21_V_per_m2": 12.6, "asymmetry": 0.14}}}, "structure": {"cell": {"a": 4.61, "b": 16.871, "c": 12.258}, "sites": [["Fr", "4c", 0, 0.2592, 0.25], ["La", "4a", 0, 0, 0], ["Mn", "4c", 0, 0.5406, 0.25], ["Te", "4c", 0, 0.9454, 0.25], ["Te", "8f", 0, 0.3742, 0.5627]], "relaxed_in": "r²SCAN+rVV10", "starting_structure": "a guess, made by putting other elements into a structure that a learned potential had relaxed, and scaling its cell"}, "ground_state": {"method": "r²SCAN+rVV10", "program": "dft", "energy_above_hull_meV_per_atom": 9, "magnetic_order": "antiferromagnetic"}, "notes_on_the_results": {"notes": ["By Löwdin's projections, Mn's d orbitals hold 5.38 electrons, and dxy + dx²−y² − (dxz + dyz)/2 − dz² is −0.03, with z along the axis of Vzz. These counts move charge from anions to cations, so they compare only between sites with like neighbours, and to about 0.03 electron. A positive imbalance makes Vzz more positive, but uneven p orbitals, which aren't counted, often outweigh it.", "The remaining notes are on the crystal's structure and ground state.", "The ground state's band edges weren't searched for again with spin–orbit coupling, so its gap with that may be too wide."]}, "run_times": {"this_property": ["r²SCAN+rVV10 single point with electric field gradients (24 atoms, 48 k-points, spin-polarised): 80 s on 16 vCPUs (Intel Xeon).", "r²SCAN+rVV10 single point (24 atoms, 48 k-points, spin-polarised): 2.9 min on 16 vCPUs (Intel Xeon).", "Together these used 67 vCPU-minutes."]}}